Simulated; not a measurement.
{"formula": "RbLi2ScSb2", "space_group": "P-3m1", "property": "Mössbauer parameters", "of": {"nucleus": "121Sb"}, "method": {"name": "r²SCAN+rVV10", "program": "dft", "known_error": "In our tests its isomer shifts missed 16 measured ones by 0.5 mm/s on average, and its quadrupole couplings missed 83 measured ones of various elements, three of them Sb's, by 10% in the median."}, "notes": ["The parameters are for atoms at rest. Velocities are for the γ ray of 37.13 keV. The coupling is eQVzz, for the ground level's tabulated quadrupole moment Q of −543 mb (Stone, IAEA, INDC(NDS)-0833, 2021).", "The isomer shift is against InSb, from the density at the nucleus by a straight line that is fitted to the measured shifts of 16 sites. In our tests that line put InSb itself at +0.47 mm/s, and not at zero. How well it ranks similar crystals hasn't been tested.", "Spin–orbit coupling is left out, which can move the gradients at and beside Sb. In our tests it moved some heavy elements' by next to nothing, and Bi's in Bi₂Se₃ by over half.", "The remaining notes are on the crystal's structure and ground state.", "Without spin–orbit coupling, a narrow gap in r²SCAN+rVV10 of a compound of Sb, Te, Hg or Tl can be too wide as well as too narrow.", "With spin–orbit coupling a gap in r²SCAN+rVV10 is usually too narrow, so it needn't be nearer the real one than the gap without."], "values": {"sites": {"Sb": {"isomer_shift_mm_per_s": 1.44, "quadrupole_coupling_mm_per_s": -0.43, "Vzz_1e21_V_per_m2": 0.97, "asymmetry": 0, "Vzz_axis": "along c"}}}, "structure": {"cell": {"a": 4.611, "c": 8.68}, "sites": [["Rb", "1a", 0, 0, 0], ["Li", "2d", "1/3", "2/3", 0.3301], ["Sc", "1b", 0, 0, 0.5], ["Sb", "2d", "1/3", "2/3", 0.6861]], "relaxed_in": "r²SCAN+rVV10", "starting_structure": "a calculated one, made by putting other elements into a structure from the Materials Project or the Crystallography Open Database and relaxing it with the learned potential PET-OMat"}, "ground_state": {"method": "r²SCAN+rVV10", "program": "dft", "energy_above_hull_meV_per_atom": 37, "magnetic_order": "none"}, "notes_on_the_results": {"notes": ["By Löwdin's projections, Sb's valence shell holds 1.64 s and 4.53 p electrons, of which the p orbital along the axis of Vzz holds 1.52 electrons, and the two across it 1.50 each on average. These counts move charge from anions to cations, so they compare only between sites with like neighbours, and to about 0.03 electron. In our tests an imbalance of under 0.2 electron followed the gradient poorly. In a few test crystals an s electron was worth about −19 mm/s of shift, and a p electron +1."]}, "run_times": {"this_property": ["r²SCAN+rVV10 single point with electric field gradients (6 atoms, 288 k-points): 15 s on 4 vCPUs (Intel Xeon).", "r²SCAN+rVV10 single point (6 atoms, 288 k-points): 19 s on 4 vCPUs (Intel Xeon).", "Together these used 2.3 vCPU-minutes."]}}